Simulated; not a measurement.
{"formula": "Sr3AgGa3", "space_group": "C2/m", "property": "electric field gradients and quadrupole couplings", "method": {"name": "r²SCAN", "program": "dft", "known_error": "In our tests on 74 crystals, 83 quadrupole couplings of various elements lay typically 10% from the measured ones, and within 25% four times in five, though small ones can be far off."}, "notes": ["The gradients are for atoms at rest. Vzz is the tensor's principal value of largest size. A coupling is the size of eQVzz/h, for the isotope's tabulated quadrupole moment Q (Stone, IAEA, INDC(NDS)-0833, 2021). A site's number counts its element's sites in the structure's order."], "caution": "Some of these results are doubtful; see the notes after them.", "values": {"sites": {"Sr1": {"Vzz_1e21_V_per_m2": 1.85, "asymmetry": 0.72, "isotope": "87Sr", "quadrupole_coupling_size_MHz": 13.6, "highest_NQR_line_MHz": 2.18}, "Sr2": {"Vzz_1e21_V_per_m2": 1.36, "asymmetry": 0.62, "isotope": "87Sr", "quadrupole_coupling_size_MHz": 10.0, "highest_NQR_line_MHz": 1.61}, "Sr3": {"Vzz_1e21_V_per_m2": 2.44, "asymmetry": 0.25, "isotope": "87Sr", "quadrupole_coupling_size_MHz": 18.0, "highest_NQR_line_MHz": 2.98}, "Ag": {"Vzz_1e21_V_per_m2": 11.6, "asymmetry": 0.28}, "Ga1": {"Vzz_1e21_V_per_m2": 6.94, "asymmetry": 0.59, "Vzz_axis": "at 86° to its shortest bond (to Ga)", "isotope": "69Ga", "quadrupole_coupling_size_MHz": 28.7, "highest_NQR_line_MHz": 15.2}, "Ga2": {"Vzz_1e21_V_per_m2": -4.72, "asymmetry": 0.5, "Vzz_axis": "at 19° to its shortest bond (to Ga)", "isotope": "69Ga", "quadrupole_coupling_size_MHz": 19.5, "highest_NQR_line_MHz": 10.2}, "Ga3": {"Vzz_1e21_V_per_m2": 3.97, "asymmetry": 0.9, "Vzz_axis": "at 80° to its shortest bond (to Ga)", "isotope": "69Ga", "quadrupole_coupling_size_MHz": 16.4, "highest_NQR_line_MHz": 9.24}}}, "structure": {"cell": {"a": 11.324, "b": 4.774, "c": 15.681, "beta": 109.17}, "sites": [["Sr", "4i", 0.0327, 0, 0.2704], ["Sr", "4i", 0.1793, 0, 0.5738], ["Sr", "4i", 0.3239, 0, 0.8897], ["Ag", "4i", 0.3827, 0, 0.1156], ["Ga", "4i", 0.0683, 0, 0.9521], ["Ga", "4i", 0.3326, 0, 0.2745], ["Ga", "4i", 0.4821, 0, 0.5779]], "relaxed_in": "r²SCAN", "starting_structure": "a calculated one from the Alexandria database"}, "ground_state": {"method": "r²SCAN", "program": "dft", "energy_above_hull_meV_per_atom": 55, "magnetic_order": "none"}, "notes_on_the_results": {"notes": ["By Löwdin's projections, Ga1's p orbital along the axis of Vzz holds 0.75 electrons, and the two across it 0.85 each on average; Ga2's p orbital along the axis of Vzz holds 0.82 electrons, and the two across it 0.80 each on average; Ga3's p orbital along the axis of Vzz holds 0.77 electrons, and the two across it 0.81 each on average. These counts move charge from anions to cations, so they compare only between sites with like neighbours, and to about 0.03 electron. In our tests an imbalance of under 0.2 electron followed the gradient poorly.", "At Sr1, Sr2, Sr3 and Ag, a coarser mesh of k-points may change the gradient by up to a quarter, or by 0.04 × 10²¹ V/m² where it is small.", "Where the asymmetry is near 1, Vzz's sign and axis say little."]}, "run_times": {"this_property": ["r²SCAN single point with electric field gradients, 2 runs (14 atoms): 24 s (288 k-points) and 36 s (540 k-points) on 16 vCPUs (AMD EPYC).", "r²SCAN single point (14 atoms, 288 k-points): 22 s on 16 vCPUs (AMD EPYC).", "Together these used 22 vCPU-minutes."]}}